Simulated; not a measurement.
{"formula": "Ag6Ga3Al2", "space_group": "R-3m", "property": "Bader charges", "method": {"name": "r²SCAN, with Bader's analysis of the density", "program": "our DFT code", "known_error": "In our tests on over 100 crystals, our DFT code's and VASP's mean charges of an element differed by 0.01 e in the median, and by about 0.3 e at most, in perchlorates, where our DFT code's match a calculation with all the electrons."}, "notes": ["Sites are numbered by element in the order of the structure's list, and are given only where an element's atoms differ by 0.05 e or more.", "A Bader charge is not an oxidation state: in a salt it's usually smaller, and in an alloy it also counts how the atoms share the space.", "Our own script averages the atoms' charges, and gives any maximum of the density on a bond between two like atoms of a non-metal or metalloid to those atoms.", "Electrons between the atoms, as in an electride, count as an atom's unless the density has a maximum there."], "values": {"mean_charges_e": {"Ag": -0.33, "Ga": 0.12, "Al": 0.79}, "charges_of_unlike_sites_e": {"Ag1": -0.45, "Ag2": -0.4, "Ag3": -0.13}, "mean_basin_volumes_Å3": {"Ag": 18.5, "Ga": 16.2, "Al": 12.7}}, "structure": {"cell": {"a": 2.938, "c": 74.219}, "sites": [["Ag", "6c", 0, 0, 0.0915], ["Ag", "6c", 0, 0, 0.1828], ["Ag", "6c", 0, 0, 0.3638], ["Ga", "3a", 0, 0, 0], ["Ga", "6c", 0, 0, 0.2725], ["Al", "6c", 0, 0, 0.4545]], "relaxed_in": "r²SCAN", "starting_structure": "a calculated one from the Alexandria database"}, "ground_state": {"method": "r²SCAN", "program": "our DFT code", "energy_above_hull_meV_per_atom": 65, "magnetic_order": "none"}, "run_times": {"this_property": ["Our DFT code, r²SCAN single point with Bader charges (11 atoms, 625 k-points): 58 s on 4 vCPUs (Intel Xeon)."]}}